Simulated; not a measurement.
{"formula": "La2Ir5Ge4", "space_group": "Fmmm", "property": "orbital make-up of the electronic states", "method": {"name": "r²SCAN, with Löwdin's projections of the states", "program": "our DFT code", "known_error": "In our tests on 61 crystals, our DFT code and VASP agreed within 0.05 eV on a centre and 1 point on a share nine times in ten, but another choice of orbitals often changes a share by 10 to 60% of itself, and typically moves a centre by 0.1 eV, or by 0.3 for an early metal's d and 0.7 for a metal's p."}, "notes": ["Our DFT code projects the states on free atoms' orbitals, made orthogonal by Löwdin's method, and our own script averages over energy, so counts and shares are approximate.", "A shell's centre is the mean energy of the middle 80% of its filled states, over all its element's atoms, and its marks are the means around their 10% and 90% points. Its count includes its share of the bonds, so a formally empty shell has one too.", "Energies are from the Fermi level, and states are counted down to −12 eV, or −17 for La 5d, Ge 4s and Ge 4p. A shell may have gaps between its marks, so its centre is a mean and needn't be a level. Weight in a distant band can pull a mark far out, and the centre too.", "Densities of states are of both spins, and are converged to about 5%, except beside narrow peaks and in dips. Those at the Fermi level are averaged over about 0.1 eV, so beside a steep edge they take in its tail.", "The rest of the states lies in shells that aren't named, such as most elements' outer s, or in no orbital, as between the atoms. Most metals' empty p shells aren't projected on, so their neighbours' counts and shares take in part of that weight.", "The d shell of La is wide enough to take in part of the neighbours' states, so its weight in the filled states and at the Fermi level can be too high.", "The f shell of La is empty in the free atom, so its count is mixed in from other states, and its weight in the filled states and at the Fermi level depends much on the projection.", "These states are calculated without spin–orbit coupling, which would split Ir 5d."], "structure": {"cell": {"a": 5.695, "b": 9.897, "c": 14.738}, "sites": [["La", "8i", 0, 0, 0.3725], ["Ir", "4a", 0, 0, 0], ["Ir", "8e", 0.25, 0.25, 0], ["Ir", "8f", 0.25, 0.25, 0.25], ["Ge", "16m", 0, 0.1615, 0.1285]], "relaxed_in": "r²SCAN", "starting_structure": "a calculated one from the Alexandria database"}, "values": {"filled_shells": {"La 5d": {"electrons_per_atom": 2.0, "centre_eV": -3.07, "lower_mark_eV": -8.1, "upper_mark_eV": -0.5}, "La 4f": {"electrons_per_atom": 0.2, "centre_eV": -2.15, "lower_mark_eV": -5.2, "upper_mark_eV": -0.3}, "Ir 5d": {"electrons_per_atom": 8.1, "centre_eV": -3.18, "lower_mark_eV": -5.8, "upper_mark_eV": -1.3}, "Ge 4s": {"electrons_per_atom": 1.4, "centre_eV": -9.83, "lower_mark_eV": -11.4, "upper_mark_eV": -4.4}, "Ge 4p": {"electrons_per_atom": 2.7, "centre_eV": -4.36, "lower_mark_eV": -6.9, "upper_mark_eV": -1.3}}, "states_at_the_fermi_level_per_eV_per_atom": 0.43, "mean_states_per_eV_per_atom_in_ranges_from_the_fermi_level": {"−1.5 to 0 eV": 0.51, "−0.3 to 0 eV": 0.43, "0 to 0.3 eV": 0.49, "0 to 1.5 eV": 0.54}, "shares_at_the_fermi_level_percent": {"Ir 5d": 37, "Ge 4p": 25, "La 5d": 21, "La 4f": 4, "Ge 4s": 3, "the rest": 10}, "states_at_the_fermi_level_per_eV_per_atom_of_its_element": {"La 5d": 0.5, "La 4f": 0.093, "Ir 5d": 0.35, "Ge 4s": 0.04, "Ge 4p": 0.29}}, "ground_state": {"method": "r²SCAN", "program": "our DFT code", "energy_above_hull_meV_per_atom": 71, "magnetic_order": "none"}, "notes_on_the_results": {"notes": ["Within 1.5 eV of the Fermi level the density of states, per eV and atom and averaged over about 0.1 eV, is highest (0.97) at the lower end of that range. Within 1.5 eV of the Fermi level it is lowest (0.25) at +0.70 eV."]}, "run_times": {"this_property": ["Our DFT code, r²SCAN single point with density of states (11 atoms, 8×8×8 k-mesh, 14×14×14 k-mesh for the density of states): 59 s on 16 vCPUs (Intel Xeon)."]}}